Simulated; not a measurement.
{"formula": "Pd9In2Sn", "space_group": "P4/mmm", "property": "Bader charges", "method": {"name": "r²SCAN, with Bader's analysis of the density", "program": "our DFT code", "known_error": "In our tests on over 100 crystals, our DFT code's and VASP's mean charges of an element differed by 0.01 e in the median, and by about 0.3 e at most, in perchlorates, where our DFT code's match a calculation with all the electrons."}, "notes": ["A Bader charge is not an oxidation state: in a salt it's usually smaller, and in an alloy it also counts how the atoms share the space.", "Our own script averages the atoms' charges, and gives any maximum of the density on a bond between two like atoms of a non-metal or metalloid to those atoms.", "Electrons between the atoms, as in an electride, count as an atom's unless the density has a maximum there.", "The values leave out spin–orbit coupling."], "values": {"mean_charges_e": {"Pd": -0.29, "In": 0.85, "Sn": 0.89}, "mean_basin_volumes_Å3": {"Pd": 16.4, "In": 14.7, "Sn": 15.3}}, "structure": {"cell": {"a": 3.997, "c": 12.017}, "sites": [["Pd", "1a", 0, 0, 0], ["Pd", "2e", 0, 0.5, 0.5], ["Pd", "2g", 0, 0, 0.3321], ["Pd", "4i", 0, 0.5, 0.1654], ["In", "2h", 0.5, 0.5, 0.334], ["Sn", "1c", 0.5, 0.5, 0]], "relaxed_in": "r²SCAN", "starting_structure": "a calculated one from the Alexandria database"}, "ground_state": {"method": "r²SCAN", "program": "our DFT code", "energy_above_hull_meV_per_atom": 22, "magnetic_order": "none"}, "run_times": {"this_property": ["Our DFT code, r²SCAN single point with Bader charges (12 atoms, 486 k-points): 34 s on 4 vCPUs (AMD EPYC)."]}}